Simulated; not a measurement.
{"material": "amorphous Hf₈₉Al₁₁ oxynitride with 43% N", "nominal_atomic_percent": {"Al": 4.23, "Hf": 34.22, "N": 26.47, "O": 35.08}, "how_its_cells_were_made": "The learned potential PET-MAD-S 1.6 cooled 6 melts of about 99 atoms (starting temperature 4300 to 4500 K) at 95 to 290 K/ps, with its pressure corrected to DFT's, to 45% of their starting temperature, and then to 300 K in a few ps. VASP, in r²SCAN+rVV10 without spin, then relaxed each glass's atoms and volume at 0 K. Springs kept the hot anions from pairing. So fast a quench leaves more disorder than a real glass has, and the composition may really crystallise or unmix.", "cells": 6, "density": {"method": "The volume that VASP's r²SCAN+rVV10 gave after the learned potential's quench.", "known_error": "It was 4% from the measured density (root mean square) in 45 oxide glasses and dense films.", "g_per_cm3": 9.4}, "thermal_conductivity": {"method": "Calculated by the harmonic theory of Allen and Feldman, in r²SCAN+rVV10 without spin, by our plane-wave PAW DFT code. That relaxed each cell's atoms again at its volume, to 0.003 eV/Å, and found its force constants by perturbation theory, at 500 eV and Γ. They were interpolated to 4×4×4 wavevectors, with the long-ranged forces of the Born charges. A mode's diffusivity sums its couplings to the others by the heat flux, and we gave that sum's delta function a Gaussian's standard deviation of 1.2 meV, which is four spacings of the lower half of the modes. The modes have Bose–Einstein statistics, and the structure is frozen at every temperature. Anharmonicity, the long free paths of sound waves, any electrons' heat and a film's interfaces are left out.", "known_error": "It usually reads low, and it failed its check on films. For about 55 bulk oxide glasses at room temperature, it gave a median 0.8 of the measured value, and 0.65 to 1.1 for eight in ten. About a quarter of those were measured as diffusivities, which we multiplied by our own heat capacities. For 19 oxide and nitride films the median was 0.8 too, but that range was 0.5 to 1.6, and it predicted the changes between one laboratory's films no better than assuming none. In–Zn and In–Ga–Zn oxides read 0.45 to 0.75, and no oxide of Hf or Zr could be checked. Other temperatures are nearly unchecked, and the cold values can be much lower still, as Si₃N₄'s was at 100 K.", "numerical_tests": "In tests on three to fourteen oxide cells each, other k-points, a higher cutoff or HSE06 moved the value at 300 K by under 2%. Twice the atoms moved Al₂O₃'s by 2%, and SiO₂'s by −1 ± 8%. VASP's force constants, with our own sum, agreed within 3% in two cells.", "cautions": ["Some of these results are doubtful; see the notes after them."], "at_300_k_w_per_m_k": 0.788, "its_standard_error_over_the_cells": 0.01, "by_cell_at_300_k_w_per_m_k": {"1": 0.837, "2": 0.803, "3": 0.802, "4": 0.765, "5": 0.751, "6": 0.77}, "thermal_diffusivity_at_300_k_mm2_per_s": 0.323, "by_temperature_w_per_m_k": {"100 K": 0.39, "150 K": 0.53, "200 K": 0.641, "250 K": 0.726, "300 K": 0.788, "400 K": 0.868, "500 K": 0.914, "600 K": 0.942}, "notes_on_the_results": {"cautions": ["In cell 4, the Bragg reflections are near or over our limit for a glass, so there may be some crystalline order.", "In cell 5, some interpolated modes away from Γ are imaginary, and are left out."]}}, "minimum_thermal_conductivity": {"method": "Cahill and Pohl's formula, for comparison, with the speeds of sound from Voigt's averages of VASP's r²SCAN+rVV10 elastic constants. For those a learned potential proposed how the ions follow a strain.", "known_error": "For about 75 oxides and nitrides, the value at 300 K was a median 1.0 times the measured one, and 0.7 to 1.6 for eight in ten. Such cells' Young's moduli average about a fifth under the measured ones, so the speeds are probably a tenth low.", "longitudinal_and_transverse_speeds_km_per_s": [5.03, 2.66], "at_300_k_w_per_m_k": 0.95, "at_high_temperature_w_per_m_k": 1.1}, "thermodynamics": {"method": "Our harmonic sums over the same r²SCAN+rVV10 modes of our DFT code, at constant volume.", "known_error": "They weren't checked against measurements. They leave out anharmonicity, expansion, the glass transition and the configurational entropy.", "heat_capacity_j_per_g_k": {"100 K": 0.112, "150 K": 0.162, "200 K": 0.204, "250 K": 0.236, "300 K": 0.259, "400 K": 0.291, "500 K": 0.308, "600 K": 0.319}, "vibrational_entropy_at_300_k_j_per_k_and_mole_of_atoms": 20.1, "zero_point_energy_mev_per_atom": 69.8}, "vibrations": {"method": "Our sums over the same harmonic r²SCAN+rVV10 modes and Allen–Feldman diffusivities of our DFT code, with the cells pooled. A participation ratio is 1 where all atoms share a mode's energy equally.", "known_error": "They weren't checked against measurements. In four cells of various glasses, VASP's wavenumbers agreed within about 5 cm⁻¹ (root mean square). So small a cell describes the lowest band poorly, and overstates a localised mode's participation ratio.", "columns": ["per cent of the modes", "their mean diffusivity in mm²/s", "per cent of the conductivity at 300 K", "their mean participation ratio at Γ", "per cent of the infrared intensity at Γ, by the Born charges of every cell"], "by_wavenumber_per_cm": {"0 to 50": [1.7, 0.862, 5.9, 0.16, 0.1], "50 to 100": [8.9, 0.438, 16.1, 0.24, 0.8], "100 to 150": [11.2, 0.364, 16.5, 0.25, 1.4], "150 to 200": [9.0, 0.326, 11.5, 0.3, 2.2], "200 to 250": [7.4, 0.219, 6.1, 0.31, 5.0], "250 to 300": [5.3, 0.213, 4.1, 0.28, 8.5], "300 to 350": [5.5, 0.268, 5.0, 0.28, 11.7], "350 to 400": [6.2, 0.313, 6.2, 0.3, 14.4], "400 to 450": [6.5, 0.318, 6.2, 0.3, 10.9], "450 to 500": [6.7, 0.299, 5.5, 0.3, 9.8], "500 to 550": [6.4, 0.289, 4.7, 0.29, 10.0], "550 to 600": [5.6, 0.279, 3.5, 0.28, 8.1], "600 to 650": [4.6, 0.292, 2.8, 0.26, 5.9], "650 to 700": [4.0, 0.304, 2.3, 0.27, 3.5], "700 to 750": [3.9, 0.296, 1.9, 0.24, 2.8], "750 to 800": [3.3, 0.236, 1.1, 0.18, 2.4], "800 to 850": [2.5, 0.139, 0.5, 0.11, 1.4], "850 to 900": [1.1, 0.09, 0.1, 0.06, 1.1], "900 to 950": [0.1, 0.025, 0.0, 0.02, 0.1]}}, "dielectric_response": {"method": "Perturbation theory in r²SCAN+rVV10 by our DFT code, on a shifted 2×2×2 mesh, with the ions' part from the harmonic modes at Γ. One soft mode can dominate that part in a cell, so these are medians over every cell.", "known_error": "These weren't themselves checked against measurements. In 356 oxide cells both constants were a median 2% above those of a method in VASP, whose static constant erred by about 25% against measured oxides. That one was 1.6 to 1.8 times too high for five of nine films with much La or Zr, and only 0.4 to 0.6 of the four highest measured constants, those of Nb₂O₅, SrTa₂O₆, LaLuO₃ and a bismuth borate.", "electronic_dielectric_constant": 5.54, "static_dielectric_constant": 24.2, "mean_born_charges_e": {"Al": 3.03, "Hf": 4.8, "N": -3.22, "O": -2.63}}, "notes_on_the_results": {"remarks": ["1 of the 6 melts showed Bragg peaks at first, and ended amorphous only when cooled again, faster."]}, "run_times": ["r²SCAN+rVV10 relaxation, perturbation theory with a field and Allen–Feldman sums in our DFT code, 6 runs (96 to 101 atoms): 656 to 1,033 s each on 16 vCPUs (AMD EPYC)."]}